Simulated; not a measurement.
{"title": "Cl* + H* → HCl(g), at the two atoms of one dimer (Si–Cl and Si–H) on Si(001)-2×1, strained by −3.0% in its plane", "sort": "recombinative desorption", "process": "epitaxy on Si from the vapour, or its doping, pretreatment or contamination", "equation": "Cl* + H* → HCl(g)", "surface": "Si(001)-2×1, strained by −3.0% in its plane: rows of dimers, eight to a cell. It is clean but for the reacting site. The site is the two atoms of one dimer (Si and Si), of which the first bears Cl and the second H. In the equation, * marks a group on the surface.", "series": [{"series": "recombinative desorption, as the strain changes (reaction: Cl* + H* → HCl(g); crystal: Si; face: (001)-2×1; cover of the other sites: none; at the two atoms of one dimer (Si–Cl and Si–H))", "what_changes": "the strain", "here": "strained by −3.0% in its plane"}, {"series": "recombinative desorption, as the reaction changes (crystal: Si; face: (001)-2×1; cover of the other sites: none; site: the two atoms of one dimer; strain: strained by −3.0% in its plane)", "what_changes": "the reaction", "here": "Cl* + H* → HCl(g), at the two atoms of one dimer (Si–Cl and Si–H)"}, {"series": "recombinative desorption, as the crystal changes (reaction: Cl* + H* → HCl(g); face: (001)-2×1; cover of the other sites: none; site: the two atoms of one dimer; strain: strained by −3.0% in its plane)", "what_changes": "the crystal", "here": "Si, at the two atoms of one dimer (Si–Cl and Si–H)"}, {"series": "recombinative desorption, as the cover of the other sites changes (reaction: Cl* + H* → HCl(g); crystal: Si; face: (001)-2×1; strain: strained by −3.0% in its plane; at the two atoms of one dimer (Si–Cl and Si–H))", "what_changes": "the cover of the other sites", "here": "none"}, {"series": "recombinative desorption, as the site changes (reaction: Cl* + H* → HCl(g); crystal: Si; face: (001)-2×1; cover of the other sites: none; strain: strained by −3.0% in its plane)", "what_changes": "the site", "here": "at the two atoms of one dimer (Si–Cl and Si–H)"}], "method": {"slab": "The slab has 7 atomic layers, and was built, before its strain, at the bulk's r²SCAN+rVV10 lattice constants. Its lowest two layers are held, as is the underside's ending of H. The top's reconstruction and cover were chosen, and weren't tested against others. For this record DFT relaxed all but the 64 held atoms of the slab's 146 (Si₁₁₂H₃₃Cl), in a periodic cell of 14.91 by 14.91 Å at 90° (2.22 nm²) that is 25 Å high.", "dft": "Plane-wave PAW DFT in our DFT code, with a cutoff of 510 eV (around which the plane waves fade out), the single k-point (0.25, 0.25), Gaussian smearing of 0.02 eV and a dipole correction. Each gas is one molecule in a box, at the same cutoff. Structures were converged on r²SCAN+rVV10's own forces, to 0.03 eV/Å unless a doubt says otherwise, by our optimiser, in which a learned potential only chooses the next point. Each energy is then a single point with a search for lower electronic states, magnetic ones included. The values in HSE06-D3(BJ), rev-vdW-DF2 and RPBE are such single points on r²SCAN+rVV10's structures, and not those methods' own minima or saddles. RPBE has no dispersion term, so can put a state that dispersion binds, as it does a large adsorbed molecule, far too high.", "search": "Paths were searched with the potential PET-MAD (PET-MAD-S 1.6, learned from r²SCAN without spin), with D3(BJ) added. From 3 choices of reacting atoms it relaxed 80 poses with the bonds half made, tried to climb from 3 of them to saddles, and drove the bonds from 10 other starts, and found 10 paths, repeats included. One of the lowest paths was then tried in DFT. A lower path, or another reaction altogether, may exist.", "zero_point_terms": "They are harmonic, from the vibrations of 8 atoms at and around the reacting bonds, with all the others held. Each is for r²SCAN+rVV10's own states, and needn't suit a method whose value is between others."}, "known_errors": ["This sort of step missed our check against measurements. Against 6 measured barriers to the desorption of H₂ from Si, Ge and diamond, and of HCl and HBr from Ge, with zero-point terms added and the lowest of our mechanisms for each, r²SCAN+rVV10 was off by 0.33 eV on average (15% of their mean size), and too high in 4. On the same structures the error was 0.34 eV (15%) in HSE06-D3(BJ), 0.43 eV (19%) in rev-vdW-DF2, 0.49 eV (21%) in RPBE. Of 8 differences over 0.3 eV between those cases, r²SCAN+rVV10 had the right sign in 8, and was off by 0.63 eV (39%) on average. Most of the references rest on desorption peaks with an assumed prefactor, and are uncertain by about 15%. The largest misses, on diamond, are each for one mechanism. ", "In 94 random steps of this kind, a second search with two to four times the tries found a path more than 0.1 eV lower, or one with no barrier, in 6, where barriers averaged 1.0 eV. Six slower ones hadn't ended, and neither search can find a mechanism that wasn't among its routes.", "On our structures, mostly of non-metals, VASP's single points repeated 133 of r²SCAN+rVV10's barriers to 0.008 eV on average (1% of their mean size), and 159 reaction energies to 0.012 eV (1%). A finer k-mesh moved such values by under 0.01 eV on average (under 1%), and by 0.17 eV at most.", "Energies are electronic ones, extrapolated to no smearing, with no zero-point, thermal or entropy terms and no spin–orbit coupling. They hold for this slab and coverage, and the slab's size wasn't varied for this case."], "reacting_bonds": {"site_and_mechanism": "the two groups join and leave", "bonds_to_form": ["Cl146–H145"], "bonds_to_break": ["Si12–H145"], "pairs_that_the_search_drew_together": ["Si12–Cl146"], "bonds_free_to_break_or_stay": ["Si11–Cl146"]}, "outcome": "No saddle was found. The atoms were dragged into the product's bonding, and fell out of it when they were let go. So as far as it was followed, the step needs only the rise to the products apart. The rest of the way to the gas wasn't calculated.", "values": [{"quantity": "rise with no saddle", "definition": "The energy of the products apart less that of the surface before the step. r²SCAN+rVV10 found no saddle on the way. The other methods didn't test for one.", "eV": {"r²SCAN+rVV10": 2.85, "HSE06-D3(BJ)": 2.79, "rev-vdW-DF2": 2.59, "RPBE": 2.22}, "agreement": "The slab's 3 methods with dispersion span 0.26 eV, or 9% of r²SCAN+rVV10's value.", "zero_point_term_to_add_eV": {"r²SCAN+rVV10": -0.08}}, {"quantity": "reaction energy", "definition": "The energy of the products apart less that of the surface before the step. It's negative where the step releases energy. The surface after is the lowest of 3 relaxed forms.", "eV": {"r²SCAN+rVV10": 2.85, "HSE06-D3(BJ)": 2.79, "rev-vdW-DF2": 2.59, "RPBE": 2.22}, "agreement": "The slab's 3 methods with dispersion agree on the sign, and span 0.26 eV, or 9% of r²SCAN+rVV10's value. RPBE, without dispersion, has the same sign as r²SCAN+rVV10.", "zero_point_term_to_add_eV": {"r²SCAN+rVV10": -0.08}}], "notes": ["HSE06-D3(BJ)'s values are less sure, since the program warned of the surface before the step and the surface after the step (dispersion reference change)."], "states": {"about": "All of these are r²SCAN+rVV10's, unless a key names another method. An atom's number is its place in the cell, and a bonded neighbour is any atom within about 1.3 times the sum of the covalent radii, which at a saddle can be a mere contact. Energies count from the surface before the step, with any arriving gas far away. Stiff vibrations are the harmonic ones above 1300 cm⁻¹, of the atoms around the reacting bonds alone. Bader's charges are left out where their basins were doubtful, and on a slab with covalent bonds between like atoms, where their signs can mislead. Löwdin's are on another scale, and are too positive by the electrons that their orbitals miss, as their mean shows. A slab's gap and edges are those of the whole thin slab at its k-points, surface states and underside included, so they aren't the material's own. Those points omit Γ, so they can overstate even the slab's gap, and serve only to compare states. Where a molecule has no bound empty level, its LUMO is a state of its box. The dipole is the whole cell's, and is positive where its positive end is on top.", "in_order": [{"state": "the surface before the step", "is": "a minimum", "energy_eV": 0.0, "lengths_Å": {"Cl146–H145": 3.79, "Si12–H145": 1.49, "Si12–Cl146": 3.68, "Si11–Cl146": 2.08}, "stiff_vibrations_per_cm": [2179], "bonded_neighbours_Å": {"Si11": "Cl146 2.08, Si23 2.33, Si27 2.33, Si12 2.40", "Si12": "H145 1.49, Si28 2.33, Si24 2.33, Si11 2.40", "H145": "Si12 1.49", "Cl146": "Si11 2.08"}, "loewdin_charges_e": {"Si11": 0.38, "Si12": 0.17, "H145": -0.03, "Cl146": -0.23, "mean of all atoms": 0.04}, "gap_eV": {"r²SCAN+rVV10": 0.91, "HSE06-D3(BJ)": 1.32}, "band_edges_from_the_vacuum_eV": {"r²SCAN+rVV10": {"highest_filled": -5.49, "lowest_empty": -4.58}, "HSE06-D3(BJ)": {"highest_filled": -5.69, "lowest_empty": -4.37}}, "dipole_e_Å": -0.32}, {"state": "the path's start", "is": "a minimum", "energy_eV": 0.0, "lengths_Å": {"Cl146–H145": 3.79, "Si12–H145": 1.49, "Si12–Cl146": 3.68, "Si11–Cl146": 2.08}}, {"state": "the path's end", "is": "no minimum, but the point to which the atoms were dragged", "energy_eV": 2.71, "lengths_Å": {"Cl146–H145": 1.28, "Si12–H145": 3.41, "Si12–Cl146": 4.2, "Si11–Cl146": 4.17}}, {"state": "the surface after the step", "is": "a minimum", "bonded_neighbours_Å": {"Si11": "Si27 2.30, Si23 2.30, Si12 2.34", "Si12": "Si11 2.34, Si24 2.37, Si28 2.37"}, "loewdin_charges_e": {"Si11": 0.26, "Si12": -0.12, "mean of all atoms": 0.04}, "gap_eV": {"r²SCAN+rVV10": 0.88, "HSE06-D3(BJ)": 1.29}, "band_edges_from_the_vacuum_eV": {"r²SCAN+rVV10": {"highest_filled": -5.46, "lowest_empty": -4.58}, "HSE06-D3(BJ)": {"highest_filled": -5.64, "lowest_empty": -4.36}}, "dipole_e_Å": -0.28}, {"state": "the leaving gas", "is": "a molecule of HCl", "lengths_Å": {"Cl146–H145": 1.28}, "stiff_vibrations_per_cm": [2973], "bonded_neighbours_Å": {"H145": "Cl146 1.28", "Cl146": "H145 1.28"}, "loewdin_charges_e": {"H145": 0.28, "Cl146": -0.19, "mean of all atoms": 0.05}, "homo_lumo_gap_eV": {"r²SCAN+rVV10": 7.77, "HSE06-D3(BJ)": 8.29}}]}, "structures": {"about": "Positions in Å of the reacting groups and the atoms that hold them, with the vacuum along +z. The slab is periodic in its plane, so two bonded atoms may be printed a cell apart. The minima and saddles are r²SCAN+rVV10's.", "the path's start": "Si11 8.06 7.46 15.14; Si12 10.45 7.46 15.22; Si23 7.55 5.51 13.97; Si24 11.10 5.63 13.92; Si27 7.55 9.40 13.97; Si28 11.10 9.29 13.92; H145 11.03 7.46 16.59; Cl146 7.27 7.46 17.07", "the surface after the step": "Si11 8.45 7.46 14.72; Si12 10.65 7.46 15.51; Si23 7.55 5.48 13.98; Si24 11.10 5.71 13.98; Si27 7.54 9.44 13.98; Si28 11.10 9.20 13.98"}, "run_times": ["relaxations with the learned potential PET-MAD and D3(BJ) (146 atoms): 31 s on 8 vCPUs (AMD EPYC).", "r²SCAN+rVV10 relaxation in our DFT code, with the learned potential PET-MAD choosing the steps, 6 runs (144 to 146 atoms): 58 to 152 s each on 16 vCPUs (AMD EPYC, Intel Xeon).", "r²SCAN+rVV10 single point in our DFT code, with a search for lower electronic states, 9 runs (144 to 146 atoms): 182 to 335 s each on 16 vCPUs (AMD EPYC, Intel Xeon).", "search for the step's paths with the learned potential PET-MAD and D3(BJ) (146 atoms): 936 s on 16 vCPUs (Intel Xeon).", "r²SCAN+rVV10 search for saddles and their ends in our DFT code, with the learned potential PET-MAD choosing the steps (146 atoms): 3,433 s on 16 vCPUs (AMD EPYC).", "r²SCAN+rVV10 relaxation of a molecule in our DFT code, with the learned potential PET-MAD choosing the steps (2 atoms): 14 s on 8 vCPUs (AMD EPYC).", "r²SCAN+rVV10 single point of a molecule in our DFT code, with a search for lower electronic states (2 atoms): 13 s on 8 vCPUs (AMD EPYC).", "rev-vdW-DF2 single point of a molecule in our DFT code, with a search for lower electronic states (2 atoms): 22 s on 8 vCPUs (Intel Xeon).", "RPBE single point of a molecule in our DFT code, with a search for lower electronic states (2 atoms): 15 s on 8 vCPUs (Intel Xeon).", "HSE06-D3(BJ) single point of a molecule in our DFT code, with a search for lower electronic states (2 atoms): 17 s on 8 vCPUs (Intel Xeon).", "rev-vdW-DF2 single point in our DFT code, with a search for lower electronic states, 2 runs (144 to 146 atoms): 89 to 91 s each on 16 vCPUs (AMD EPYC).", "RPBE single point in our DFT code, with a search for lower electronic states, 2 runs (144 to 146 atoms): 68 to 69 s each on 16 vCPUs (AMD EPYC).", "HSE06-D3(BJ) single point in our DFT code, with a search for lower electronic states, 2 runs (144 to 146 atoms): 23 to 25 s each on one H200.", "r²SCAN+rVV10 force constants by finite differences in our DFT code, 2 runs (144 to 146 atoms): 592 to 670 s each on 16 vCPUs (AMD EPYC).", "r²SCAN+rVV10 force constants by finite differences in our DFT code (2 atoms): 61 s on 8 vCPUs (Intel Xeon)."]}